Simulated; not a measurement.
{"conductor": "Ag (fcc)", "boundary": "Σ3 (55-7)/(-1-13)[1-10] asymmetric tilt boundary", "disorientation_deg": 60.0, "series": ["The resistance of grain boundaries in Ag (fcc): the misorientation of the (111) twin, on other planes through [1-10]", "The resistance of the Σ3 (55-7)/(-1-13)[1-10] asymmetric tilt boundary in cubic conductors"], "method": "Landauer transmission at zero bias between two semi-infinite perfect crystals, from plane-wave PAW DFT in our DFT code, in r²SCAN, PBEsol and LAK (the meta-GGA of Lebeda, Aschebrock and Kümmel), all on one structure. The junction's potential comes from a slab of 136 atoms, with about 15 Å or more of each crystal, k-points that span 38 Å or more, a Gaussian smearing of 0.1 eV and no search for lower electronic states. Each crystal's potential comes from a bulk run of its own. The plane waves fade out smoothly around 420 eV in r²SCAN, 330 eV in PBEsol and 570 eV in LAK. The conductance per area, G, is averaged over the electrons' energies at 300 K, with the atoms at rest, and is summed over 1,410 inequivalent k-points in r²SCAN, which the program refined. With G₁ and G₂ the perfect crystals' ballistic conductances, the specific resistance is 1/G − (1/G₁ + 1/G₂)/2, a formula that takes the arriving electrons' directions to be randomised. 1 fΩ m² is 10⁻¹⁵ Ω m². In r²SCAN, PBEsol and LAK we left out the program's second self-consistent run, at 300 K and on refined k-points.", "structure_found_by": "The clean boundary is flat, ordered and at 0 K. 2,949 trials on interatomic potentials, ranked by the learned potential PET-MAD, proposed its forms. r²SCAN relaxed the best in a periodic bicrystal, whose boundaries are about 14 Å apart, and this is the lowest that ended soundly, or the simplest that ties with it. It was then set between two perfect crystals at r²SCAN's lattice, which were held at the offset of that bicrystal's grains, and r²SCAN relaxed the 27 Å between them again, in a slab with about 7 Å or more of each.", "tests": "On 15 ordered grain boundaries in 11 conductors, 25 Å of each crystal in the slab changed the resistance by at most 0.5%. Relaxing a region about 10 Å thicker around each of those boundaries changed its resistance by at most 2%. As a second code, SIESTA with TBtrans repeated 200 of our smaller ordered boundaries in PBEsol, on the same structures and by the same formula. Of those, 95 had a guest, and 183 were drawn at random. It gave no result on 2 more. Our DFT code's whole resistance differed from SIESTA's by a median 1.3%, and by at most 20%.", "lab_check": "This method missed its lab check. As a share of what measured polycrystals show for each boundary crossed, which is itself uncertain by up to twofold, the median resistance of clean coincidence boundaries was about 90% in Al, 20% in Cu and 20% in Ni. Against less certain measurements it was about 50% in Au and 80% in Mo. Aluminium's coherent twin resisted 9 times as much as in its one measurement, in each of two programs. Earlier studies by this method missed too, as real boundaries in bulk metals resisted more than the calculated ones.", "doubts": ["Some of these results are doubtful; see the notes after them."], "results": {"r²SCAN": {"specific_resistance_fOhm_m2": 0.0986, "conductance_per_fOhm_m2": 0.7999, "perfect_crystal's_ballistic_conductance_per_fOhm_m2": {"lower grain": 0.865, "upper grain": 0.872}, "percent_of_channels_reflected": {"lower grain": 7.54, "upper grain": 8.23}, "percent_that_must_reflect_for_want_of_a_channel_at_the_same_wavevector_of_this_cell": {"lower grain": 2.0, "upper grain": 3.0}, "program's_estimate_of_the_k_sum's_error_in_the_conductance_percent": 0.3}, "PBEsol": {"specific_resistance_fOhm_m2": 0.11, "conductance_per_fOhm_m2": 0.7895, "perfect_crystal's_ballistic_conductance_per_fOhm_m2": {"lower grain": 0.861, "upper grain": 0.869}, "percent_of_channels_reflected": {"lower grain": 8.27, "upper grain": 9.1}, "percent_that_must_reflect_for_want_of_a_channel_at_the_same_wavevector_of_this_cell": {"lower grain": 2.0, "upper grain": 3.0}, "program's_estimate_of_the_k_sum's_error_in_the_conductance_percent": 0.3}, "LAK": {"specific_resistance_fOhm_m2": 0.0954, "conductance_per_fOhm_m2": 0.803, "perfect_crystal's_ballistic_conductance_per_fOhm_m2": {"lower grain": 0.868, "upper grain": 0.871}, "percent_of_channels_reflected": {"lower grain": 7.48, "upper grain": 7.84}, "percent_that_must_reflect_for_want_of_a_channel_at_the_same_wavevector_of_this_cell": {"lower grain": 2.0, "upper grain": 2.0}, "program's_estimate_of_the_k_sum's_error_in_the_conductance_percent": 0.2}}, "range_across_methods_as_percent_of_their_mean": 14.4, "resistivity_that_one_such_boundary_across_a_line_every_10_nm_would_add_uOhm_cm": {"r²SCAN": 0.986, "PBEsol": 1.1, "LAK": 0.954}, "copper_calculated_likewise": {"boundary": "Σ3 (55-7)/(-1-13)[1-10] asymmetric tilt boundary", "specific_resistance_fOhm_m2": {"r²SCAN": 0.117, "PBEsol": 0.118, "LAK": 0.119}, "this_boundary's_over_that": {"r²SCAN": 0.84, "PBEsol": 0.93, "LAK": 0.8}}, "the_boundary": {"about": "In r²SCAN, for the clean boundary in the periodic bicrystal. A bond joins atoms within 3.5 Å. An atom is disturbed if its neighbours lie, as a root mean square, over a tenth of the shortest bond from their places in either grain. The grains are distorted even in their middles, so the bicrystal's two boundaries interact. ", "lattice_constants_A": [4.105, 4.105, 4.105], "energy_J_m2": 0.374, "excess_volume_A3_per_A2": 0.22, "repeat's_area_A2": 41.9, "the_boundary's_plane_is": "no mirror or glide plane", "disturbed_atoms_per_nm2": 47.7, "net_bonds_missing_per_nm2": 4.8, "shortest_distances_A": {"bicrystal": {"Ag–Ag": 2.75}, "bulk": {"Ag–Ag": 2.9}}}, "its_electrons": {"method": "r²SCAN", "percent_reflected_at_0.15_eV_below_the_Fermi_level_at_it_and_0.15_eV_above": [6.6, 7.9, 9.2], "least_and_most_Bader_charge_e": {"between_the_crystals": {"Ag": [-0.02, 0.01]}, "in_the_lower_crystal": {"Ag": 0.0}}}, "structure": {"repeat_in_the_plane_A": [[2.9027, 0.0, 0.0], [-1.4514, 14.4408, 0.0]], "lower_crystal": {"fills_the_heights_below_A": 0.682, "vectors_A": [[-2.9027, 0.0, 0.0], [1.4514, -14.4408, 0.0], [-1.4514, 2.4797, 0.4126]], "atoms_A": [["Ag", 0.0, 5.981, 6.665]]}, "atoms_between_A": [["Ag", 0.0, 0.154, 0.904], ["Ag", 1.451, 2.628, 1.294], ["Ag", 0.0, 5.119, 1.709], ["Ag", 1.451, 7.603, 2.147], ["Ag", 0.0, 10.072, 2.531], ["Ag", 1.451, 12.563, 2.946], ["Ag", 1.451, 0.606, 3.401], ["Ag", 0.0, 3.071, 3.749], ["Ag", 1.451, 5.571, 4.175], ["Ag", 0.0, 8.051, 4.659], ["Ag", 1.451, 10.506, 4.979], ["Ag", 0.0, 13.012, 5.414], ["Ag", 0.0, 1.046, 5.93], ["Ag", 1.451, 3.497, 6.175], ["Ag", 0.0, 6.012, 6.647], ["Ag", 1.451, 8.474, 7.231], ["Ag", 0.0, 10.922, 7.385], ["Ag", 1.451, 13.426, 7.893], ["Ag", 1.451, 1.428, 8.535], ["Ag", 0.0, 3.883, 8.552], ["Ag", 1.451, 6.359, 9.136], ["Ag", 1.451, 11.225, 9.751], ["Ag", 0.0, 8.773, 9.897], ["Ag", 0.0, 13.656, 10.387], ["Ag", 1.451, 4.044, 10.917], ["Ag", 0.0, 1.592, 11.206], ["Ag", 0.0, 6.457, 11.627], ["Ag", 0.0, 11.205, 12.126], ["Ag", 1.451, 8.775, 12.622], ["Ag", 1.451, 13.612, 12.863], ["Ag", 0.0, 3.936, 13.291], ["Ag", 1.451, 1.508, 13.849], ["Ag", 1.451, 6.318, 14.098], ["Ag", 1.451, 11.036, 14.526], ["Ag", 0.0, 13.518, 15.321], ["Ag", 0.0, 8.582, 15.344], ["Ag", 1.451, 3.779, 15.694], ["Ag", 0.0, 1.401, 16.544], ["Ag", 1.451, 6.417, 16.843], ["Ag", 0.0, 11.181, 16.928], ["Ag", 1.451, 8.98, 17.982], ["Ag", 0.0, 13.815, 18.082], ["Ag", 0.0, 4.2, 18.075], ["Ag", 1.451, 1.989, 19.156], ["Ag", 0.0, 6.831, 19.305], ["Ag", 1.451, 11.636, 19.336], ["Ag", 0.0, 9.445, 20.496], ["Ag", 1.451, 14.284, 20.526], ["Ag", 1.451, 4.63, 20.518], ["Ag", 0.0, 2.451, 21.699], ["Ag", 1.451, 7.274, 21.764], ["Ag", 0.0, 12.094, 21.778], ["Ag", 1.451, 0.289, 22.989], ["Ag", 0.0, 5.088, 22.981], ["Ag", 1.451, 9.906, 22.978], ["Ag", 1.451, 12.548, 24.234], ["Ag", 1.451, 2.913, 24.199], ["Ag", 0.0, 7.73, 24.227], ["Ag", 0.0, 10.363, 25.451], ["Ag", 0.0, 0.742, 25.456], ["Ag", 1.451, 5.548, 25.451], ["Ag", 1.451, 8.186, 26.694], ["Ag", 0.0, 13.002, 26.697], ["Ag", 0.0, 3.372, 26.685]], "upper_crystal": {"fills_the_heights_above_A": 27.307, "vectors_A": [[2.9027, 0.0, 0.0], [1.4514, 4.8136, 0.0], [-1.4514, -2.188, 1.2377]], "atoms_A": [["Ag", 1.451, 4.695, 20.5]]}}, "notes_on_the_results": {"doubts": ["The bicrystal in which it was searched was distorted even in its grains' middles, so thicker grains may have another form."]}, "run_times": ["r²SCAN relaxation between two leads, in our DFT code (99 atoms): 362 s on 32 vCPUs (AMD EPYC).", "r²SCAN transmission in our DFT code (136 atoms): 9,553 s on 32 vCPUs (Intel Xeon).", "PBEsol transmission in our DFT code (136 atoms): 4,101 s on 32 vCPUs (Intel Xeon).", "LAK transmission in our DFT code (136 atoms): 12,793 s on 32 vCPUs (Intel Xeon)."]}